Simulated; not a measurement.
{"formula": "FeCoNi6", "space_group": "P4/mmm", "property": "relaxed structure and formation energy", "method": {"name": "r²SCAN", "program": "dft", "known_error": "On magnetic metals in our tests, it missed measured formation enthalpies by 0.08 eV per atom and volumes by 2% on average. Its competing phases and elements may have used any of our builds. Put on one zero, their energies agreed within 0.13 meV per atom in nine of ten, but about one magnetic run in fifty ended in another state."}, "notes": ["A learned potential took the relaxation's first steps, and DFT finished it. No distortion of lower symmetry was looked for, except any that an order of spins or orbitals brings, so the crystal may be unstable against one.", "The hull is built from a list of measured and predicted phases of these elements, in the same method. Most of those were relaxed by a learned potential and then loosely by DFT, which in a few left the potential's cell as it was.", "In our tests the cohesive energies of 22 transition metals missed by 0.4 eV per atom on average, and a compound carries its elements' errors in proportion.", "The states at the Fermi level are averaged over about 0.1 eV.", "A label such as Ni1 counts that element's sites, in the structure's order.", "The formation energy is relative to ferromagnetic bcc Fe, ferromagnetic fcc Co (lower in r²SCAN than its usual form) and ferromagnetic fcc Ni.", "Our list of phases has no other structure of this formula, so none was compared.", "r²SCAN puts the magnetic metals Cr, Fe and Co too low in energy beside many of their compounds, so one that has been made can seem unstable, most of all where that element is among its competing phases. In our tests, the formation energies of CoSb, Co₂P, Zr₂Co, HfCo₂, FeGe, FeSi and Cr₃Si lay about 0.1 to 0.2 eV per atom above measured ones, but those of Pt's alloys with Cr or Fe (CrPt₃, FePt, FePt₃ and Fe₃Pt) lay about as far below.", "r²SCAN can give a metal moments that are too large, or that the real one lacks, and can choose the wrong order."], "values": {"formation_energy_eV_per_atom": -0.054, "energy_above_hull_meV_per_atom": 18, "cohesive_energy_eV_per_atom": 4.72, "band_gap_eV": 0.0, "states_at_fermi_level_per_eV_per_atom": 0.91, "unenhanced_sommerfeld_coefficient_mJ_per_K2_per_mol_of_atoms": 2.14, "density_g_per_cm3": 9.0, "volume_Å3_per_atom": 10.76, "magnetic_order": "ferromagnetic", "kind_of_order_is_decided_in_this_method": true, "net_moment_μB_per_formula_unit": 9.48, "dimensions_of_bonding": 3, "is_polar": false, "nearest_neighbours_Å": {"Co–Ni": 2.47, "Ni–Ni": 2.47, "Fe–Ni": 2.48}, "neighbours": {"Fe": "12 Ni at 2.48 Å [cuboctahedron]", "Co": "12 Ni (8 at 2.47 and 4 at 2.48 Å) [cuboctahedron]", "Ni1": "8 Ni at 2.48 Å, 2 Fe at 2.48 Å and 2 Co at 2.48 Å [cuboctahedron]", "Ni2": "2 Co at 2.47 Å, 8 Ni (2 at 2.47, 4 at 2.48 and 2 at 2.49 Å) and 2 Fe at 2.48 Å [cuboctahedron]"}, "shortest_distances_of_other_pairs_Å": {"Fe–Fe": 3.49, "Co–Co": 3.49, "Fe–Co": 3.51}, "lowest_mixture_of_other_formulas": [{"formula": "FeNi8", "space_group": "I4/mmm", "share_of_atoms": 0.45, "formation_energy_eV_per_atom": -0.06, "structure_is_from": "Alexandria"}, {"formula": "FeNi3", "space_group": "Pm-3m", "share_of_atoms": 0.3, "formation_energy_eV_per_atom": -0.13, "structure_is_from": "the Materials Project"}, {"formula": "CoNi", "space_group": "Pmma", "share_of_atoms": 0.25, "formation_energy_eV_per_atom": -0.024, "structure_is_from": "our own calculations"}], "energy_above_that_mixture_meV_per_atom": 18}, "structure": {"cell": {"a": 4.968, "c": 3.489}, "sites": [["Fe", "1a", 0, 0, 0], ["Co", "1c", 0.5, 0.5, 0], ["Ni", "2f", 0, 0.5, 0], ["Ni", "4k", 0.251, 0.251, 0.5]], "relaxed_in": "r²SCAN", "before_relaxation": {"source": "a calculated one from the Alexandria database", "space_group": "P4/mmm", "cell": {"a": 4.995, "c": 3.534}, "sites": [["Fe", "1a", 0, 0, 0], ["Co", "1c", 0.5, 0.5, 0], ["Ni", "2f", 0, 0.5, 0], ["Ni", "4k", 0.2514, 0.2514, 0.5]]}}, "notes_on_the_results": {"notes": ["The relaxed crystal is itself among the listed phases, one from Alexandria."]}, "run_times": {"relaxation_and_ground_state": ["The learned potential PET-OMat, first guess at the structure, which DFT may not use (8 atoms): 7 s on 4 vCPUs (AMD EPYC).", "r²SCAN single point, 9 runs: from 9 s (8 atoms, 504 k-points, light settings) to 50 s (16 atoms, 256 k-points, spin-polarised, light settings) on 4 vCPUs, summing to 3.4 min.", "r²SCAN single point, 8 runs (spin-polarised): from 15 s to 41 s (both of those: 32 atoms, 128 k-points, light settings) on 16 vCPUs (AMD EPYC), summing to 3.7 min.", "r²SCAN relaxation, 3 runs (spin-polarised): from 11 s (8 atoms, 432 k-points, 5 steps) to 37 s (16 atoms, 216 k-points, 6 steps) on 16 vCPUs (AMD EPYC), summing to 62 s.", "r²SCAN single point with band energies (8 atoms, 980 k-points, bands at 249 k-points, spin-polarised): 19 s on 16 vCPUs (AMD EPYC).", "Together these used 95 vCPU-minutes."]}}